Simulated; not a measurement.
{"formula": "C16H12N2S4", "space_group": "P-1", "property": "relaxed structure and formation energy", "method": {"name": "r²SCAN+rVV10", "program": "dft", "known_error": "On molecular and organic crystals with hydrogen in our tests, none with a Hubbard U, it put 14 formation energies 0.1 eV per atom below their measured enthalpies, and made volumes 5% too small, on average. Its competing phases and elements may have used any of our builds. Put on one zero, their energies agreed within 0.13 meV per atom in nine of ten, but about one magnetic run in fifty ended in another state."}, "notes": ["The hull is built from a list of measured and predicted phases of these elements, in the same method. Most of those were relaxed by a learned potential and then loosely by DFT, which in a few left the potential's cell as it was.", "The formation energy leaves out zero-point energy, which matters with so much hydrogen.", "The cohesive energy is relative to free atoms, and not to free molecules.", "An organic compound can lie far above the hull and still keep, since its bonds change only over high barriers.", "The groups are judged by their atoms' distances, and leave out bonds to metals.", "A label such as C1 counts that element's sites, in the structure's order.", "The formation energy is relative to graphite, H₂ molecules, N₂ molecules and orthorhombic S₈.", "Our list of phases has no other structure of this formula, so none was compared.", "In a crystal of molecules, the gap in r²SCAN+rVV10 was typically 35 to 45% narrower than by G₀W₀ in our tests."], "values": {"formation_energy_eV_per_atom": 0.024, "energy_above_hull_meV_per_atom": 192, "cohesive_energy_eV_per_atom": 5.07, "band_gap_eV": 2.83, "gap_is_direct": false, "least_direct_gap_eV": 2.87, "density_g_per_cm3": 1.57, "volume_Å3_per_atom": 11.21, "magnetic_order": "none", "covalent_groups_of_non_metals_per_formula_unit": {"C16H12N2S4": 1}, "dimensions_of_bonding": 0, "is_polar": false, "nearest_neighbours_Å": {"C–H": 1.08, "C–N": 1.3, "C–C": 1.39, "C–S": 1.66}, "neighbours": {"C1": "2 H at 1.09 Å (110° apart), 1 C at 1.52 Å and 1 S at 1.81 Å (C–C–S 112°)", "C2 and C9": "1 N at 1.30 to 1.36 Å and 2 S at 1.66 to 1.76 Å", "C3 and C12": "2 C at 1.39 to 1.41 Å (121 to 122° apart) and 1 S at 1.73 to 1.74 Å", "C4 and C11": "1 N at 1.38 to 1.39 Å and 2 C at 1.39 to 1.41 Å", "C5, C6, C7, C8, C13, C14, C15 and C16": "1 H at 1.08 to 1.09 Å and 2 C at 1.39 to 1.40 Å (C–C–C 118 to 121°)", "C10": "2 H at 1.09 Å (108° apart), 1 N at 1.46 Å and 1 C at 1.52 Å (N–C–C 111°)", "H1, H2, H3, H4, H5, H6, H7, H8, H9, H10, H11 and H12": "1 C at 1.08 to 1.09 Å", "N1": "2 C at 1.30 and 1.38 Å (111° apart)", "N2": "3 C (1 at 1.36, 1 at 1.39 and 1 at 1.46 Å)", "S1, S2 and S4": "2 C at 1.73 to 1.81 Å (89 to 99° apart)", "S3": "1 C at 1.66 Å"}, "lowest_mixture_of_other_formulas": [{"formula": "C", "share_of_atoms": 0.441}, {"formula": "(NH4)2S5", "space_group": "P2_1/c", "share_of_atoms": 0.331, "formation_energy_eV_per_atom": -0.3, "structure_is_from": "the Materials Project"}, {"formula": "CH4", "space_group": "I-43m", "share_of_atoms": 0.147, "formation_energy_eV_per_atom": -0.258, "structure_is_from": "the Materials Project"}, {"formula": "(NH4)2S", "space_group": "Fm-3m", "share_of_atoms": 0.081, "formation_energy_eV_per_atom": -0.377, "structure_is_from": "OQMD"}], "energy_above_that_mixture_meV_per_atom": 192}, "structure": {"cell": {"a": 7.346, "b": 9.948, "c": 11.28, "alpha": 101.8, "beta": 103.66, "gamma": 99.99}, "sites": [["C", "2i", 0.1147, 0.2423, 0.4113], ["C", "2i", 0.1342, 0.0223, 0.2337], ["C", "2i", 0.1625, 0.7817, 0.1542], ["C", "2i", 0.1668, 0.8226, 0.2825], ["C", "2i", 0.179, 0.6482, 0.0986], ["C", "2i", 0.1883, 0.726, 0.3559], ["C", "2i", 0.2009, 0.5538, 0.1734], ["C", "2i", 0.2054, 0.5926, 0.3006], ["C", "2i", 0.3085, 0.4312, 0.6993], ["C", "2i", 0.3199, 0.2844, 0.498], ["C", "2i", 0.3322, 0.1997, 0.6926], ["C", "2i", 0.3335, 0.2448, 0.8189], ["C", "2i", 0.3453, 0.0628, 0.643], ["C", "2i", 0.3494, 0.1548, 0.8983], ["C", "2i", 0.3615, 0.9735, 0.7226], ["C", "2i", 0.3633, 0.0184, 0.8485], ["H", "2i", 0.0296, 0.1517, 0.4299], ["H", "2i", 0.0443, 0.3305, 0.4217], ["H", "2i", 0.175, 0.6185, 0], ["H", "2i", 0.1915, 0.7556, 0.4545], ["H", "2i", 0.2155, 0.449, 0.1327], ["H", "2i", 0.2239, 0.5183, 0.3581], ["H", "2i", 0.3382, 0.0263, 0.5443], ["H", "2i", 0.3513, 0.1902, 0.9963], ["H", "2i", 0.3728, 0.8663, 0.6871], ["H", "2i", 0.3742, 0.9454, 0.9076], ["H", "2i", 0.3975, 0.2027, 0.4771], ["H", "2i", 0.3989, 0.3825, 0.4874], ["N", "2i", 0.1511, 0.9592, 0.3244], ["N", "2i", 0.3192, 0.3055, 0.6295], ["S", "2i", 0.1097, 0.1949, 0.2469], ["S", "2i", 0.1357, 0.9213, 0.0869], ["S", "2i", 0.2952, 0.5777, 0.6524], ["S", "2i", 0.3146, 0.4192, 0.8519]], "relaxed_in": "r²SCAN+rVV10", "before_relaxation": {"source": "a measured one from the Crystallography Open Database", "space_group": "P-1", "cell": {"a": 7.594, "b": 10.049, "c": 11.567, "alpha": 102.56, "beta": 105.5, "gamma": 98.48}, "sites": [["C", "2i", 0.1177, 0.2407, 0.4134], ["C", "2i", 0.139, 0.0189, 0.2392], ["C", "2i", 0.1655, 0.7803, 0.1589], ["C", "2i", 0.171, 0.82, 0.2841], ["C", "2i", 0.1799, 0.6464, 0.1035], ["C", "2i", 0.1911, 0.7239, 0.3543], ["C", "2i", 0.2006, 0.554, 0.1754], ["C", "2i", 0.2057, 0.5917, 0.2987], ["C", "2i", 0.3128, 0.4396, 0.6974], ["C", "2i", 0.3172, 0.2832, 0.5019], ["C", "2i", 0.3285, 0.2092, 0.6973], ["C", "2i", 0.3326, 0.2614, 0.8199], ["C", "2i", 0.3365, 0.0718, 0.6523], ["C", "2i", 0.3459, 0.1747, 0.9003], ["C", "2i", 0.3501, 0.9877, 0.733], ["C", "2i", 0.3544, 0.0387, 0.8546], ["H", "2i", 0.0491, 0.1628, 0.4319], ["H", "2i", 0.0561, 0.3181, 0.4263], ["H", "2i", 0.1755, 0.6202, 0.0204], ["H", "2i", 0.1947, 0.7483, 0.4373], ["H", "2i", 0.2113, 0.4642, 0.1404], ["H", "2i", 0.2193, 0.5268, 0.345], ["H", "2i", 0.3329, 0.0369, 0.5702], ["H", "2i", 0.3488, 0.2084, 0.9825], ["H", "2i", 0.3565, 0.8951, 0.7046], ["H", "2i", 0.3632, 0.9797, 0.9068], ["H", "2i", 0.3825, 0.209, 0.4845], ["H", "2i", 0.3828, 0.3662, 0.4887], ["N", "2i", 0.1568, 0.9572, 0.3276], ["N", "2i", 0.3181, 0.3115, 0.6317], ["S", "2i", 0.1125, 0.1908, 0.2525], ["S", "2i", 0.1392, 0.9195, 0.0945], ["S", "2i", 0.3034, 0.5815, 0.6475], ["S", "2i", 0.3206, 0.4363, 0.8482]]}}, "measured": ["Measured at 295 K: a = 7.594 Å, b = 10.049 Å, c = 11.567 Å, α = 102.56°, β = 105.50° and γ = 98.48° (Zeitschrift für Kristallographie - New Crystal Structures 225, 469, 2010; COD 8102748). The relaxed volume is 5.9% smaller. In the measured cell, the relaxed fractional coordinates put every atom but H within 0.23 Å of its measured place, and every H within 0.38 Å. A measured place of H is often rough, above all where it was found with X-rays, which hardly see H and put it too near the atom that it is bonded to."], "notes_on_the_results": {"notes": ["DFT reaches this structure both by itself and after a learned potential has taken the relaxation's first steps. No distortion of lower symmetry was looked for, except any that an order of spins or orbitals brings, so the crystal may be unstable against one.", "Its volume ends 6% smaller than in the measured structure from which it began. The calculation leaves out thermal and zero-point expansion.", "The strongest bonds, judged by their lengths, form separate C₁₆H₁₂N₂S₄ groups, and the shortest contact between those is H–H at 2.34 Å. Between atoms other than H it is S–S at 3.28 Å.", "No moments survive from a start with parallel spins.", "The band gap is indirect, from the zone-boundary point k = (0.5, 0, 0) to the zone-boundary point k = (0.5, 0, −0.5). At their nearest, the two edges' k-points lie 0.30 Å⁻¹ apart. The least direct gap lies at the zone-boundary point k = (0.5, 0, −0.5). Here k is in the reciprocal axes of the conventional cell."]}, "run_times": {"relaxation_and_ground_state": ["The learned potential PET-MAD, first guess at the structure, which DFT may not use (68 atoms): 46 s on 4 vCPUs (AMD EPYC).", "r²SCAN+rVV10 single point, 2 runs (68 atoms, 12 k-points, spin-polarised): 11 to 15 s each on 16 vCPUs (AMD EPYC).", "r²SCAN+rVV10 relaxation, 4 runs (68 atoms): from 12 s (12 k-points, 2 steps) to 29 s (12 k-points, 13 steps) on 16 vCPUs (AMD EPYC), summing to 82 s.", "r²SCAN+rVV10 single point with band energies, 2 runs (68 atoms, 12 k-points): 18 s (bands at 45 k-points) and 32 s (bands at 87 k-points) on 16 vCPUs (AMD EPYC).", "Together these used 45 vCPU-minutes."]}}